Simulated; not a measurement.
{"formula": "ZnVO3", "space_group": "Pnma", "property": "magnetic ground state among collinear orders", "method": {"name": "r²SCAN+U (U = 1 eV on V)", "program": "dft", "known_error": "On oxides and halides with a U in our tests, it told rightly whether a magnet has a net moment or is an antiferromagnet in 158 of 184, missed measured ordered moments by 0.3 μB on average, and gave an order to 10 of 11 that really have none. Its competing phases and elements may have used any of our builds. Put on one zero, their energies agreed within 0.13 meV per atom in nine of ten, but about one magnetic run in fifty ended in another state."}, "notes": ["The moments are spins alone, and a site's is that within a sphere whose radius is about 0.4 of its atom's shortest bond.", "A label such as O2 counts that element's sites, in the structure's order.", "A U can give moments to a compound with one d electron that really has none, as it does the metal SrVO₃, and VO₂, whose ions really pair."], "caution": "Some of these results are doubtful; see the notes after them.", "structure": {"cell": {"a": 5.065, "b": 7.505, "c": 5.073}, "sites": [["Zn", "4c", 0.0327, 0.25, 0.4917], ["V", "4a", 0, 0, 0], ["O", "4c", 0.4281, 0.25, 0.3886], ["O", "8d", 0.1912, 0.5612, 0.3317]], "relaxed_in": "r²SCAN+U (U = 1 eV on V)", "starting_structure": "a calculated one from the Alexandria database"}, "values": {"magnetic_order": "antiferromagnetic", "kind_of_order_is_decided_in_this_method": true, "net_moment_μB_per_formula_unit": 0.0, "site_moments_μB": {"V": [0.8, -0.8], "O2": [0.05, -0.05]}, "list_of_orders": [{"order": "the ground state's order (spins opposed in none of the V–V pairs at 3.58 Å, all at 3.76 Å and none at 5.07 Å)", "energy_meV_per_magnetic_atom": -11.5}, {"order": "spins opposed in none of the V–V pairs at 3.58 Å, half at 3.76 Å and none at 5.07 Å", "energy_meV_per_magnetic_atom": -5.5}, {"order": "spins opposed in half of the V–V pairs at 3.58 Å, all at 3.76 Å and half at 5.07 Å", "energy_meV_per_magnetic_atom": -2.4}, {"order": "spins opposed in half of the V–V pairs at 3.58 Å, all at 3.76 Å and all at 5.07 Å", "energy_meV_per_magnetic_atom": -2.0}, {"order": "parallel spins", "energy_meV_per_magnetic_atom": 0}]}, "ground_state": {"method": "r²SCAN+U", "program": "dft", "energy_above_hull_meV_per_atom": 73}, "notes_on_the_results": {"notes": ["By their coarse meshes of k-points, the list's energies can be several meV off.", "Another structure of this formula, one built by analogy with a form of MgVO₃, in space group Cmcm, lies 68 meV per atom below the crystal.", "Spins are parallel out to 3.58 Å, and opposed in all of the V–V pairs at 3.75 Å and in none at 5.07 Å. The spins form alternating (010) layers, 3.8 Å apart. The pairs that O bridges at over 140° are V–O–V at 3.75 Å (141°), all opposed.", "This is the lowest state found from 18 collinear starts. The list's distances and energies, per V, are from rougher runs with fewer k-points, on the structure relaxed from parallel spins. With the two compared states relaxed and with the full k-points, this state lies 11.9 meV per V below parallel spins. The list leaves out further states, from +3.5 up.", "The electrons with a U may settle in several states, and this is the lowest that a search found in this cell."]}}